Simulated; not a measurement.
{"formula": "Au2GaAlSe4", "space_group": "I-4", "property": "spin–orbit splittings at the band edges", "method": {"name": "r²SCAN with spin–orbit coupling", "program": "dft", "known_error": "In our tests on 11 semiconductors with no atom heavier than tellurium, r²SCAN's split-off energies were typically 5% under the measured ones (in Carrier and Wei, arXiv:cond-mat/0403409), while its gaps are usually too narrow, and its spin splittings have had only one test against measurement (Sakano et al., arXiv:1205.3005)."}, "notes": ["The bands, and so the gap, were made self-consistent with spin–orbit coupling, with no atom moved.", "The remaining notes are on the crystal's structure and ground state.", "The ground state's two gaps alone don't show whether spin–orbit coupling has inverted the bands."], "caution": "Some of these results are doubtful; see the notes after them.", "structure": {"cell": {"a": 5.882, "c": 11.111}, "sites": [["Au", "2a", 0, 0, 0], ["Au", "2c", 0, 0.5, 0.25], ["Ga", "2b", 0, 0, 0.5], ["Al", "2d", 0, 0.5, 0.75], ["Se", "8g", 0.223, 0.2511, 0.6258]], "relaxed_in": "r²SCAN+rVV10", "starting_structure": "a calculated one from the Open Quantum Materials Database"}, "values": {"r²SCAN_gap_without_the_coupling_eV": 0.19, "r²SCAN_gap_with_the_coupling_eV": 0.13, "valence_top_at": "Γ", "conduction_bottom_at": "Γ", "valence_spin_splitting_meV": 0, "valence_spin_splitting_coefficient_α_eV_Å": 0.06, "conduction_spin_splitting_meV": 5, "conduction_spin_splitting_coefficient_α_eV_Å": 0.62}, "ground_state": {"method": "r²SCAN+rVV10", "program": "dft", "energy_above_hull_meV_per_atom": 112, "magnetic_order": "none"}, "notes_on_the_results": {"notes": ["In so narrow a gap the coupling may have inverted the bands, which this calculation doesn't check.", "r²SCAN's gap with the coupling, 0.13 eV, is well under HSE06's with spin–orbit coupling, 0.67, which can make the spin splittings many times too large.", "Without the coupling, the valence edge at Γ has three levels within 293 meV. With it, the second pair of levels there lies 294 meV lower than the first, and the third 307 meV lower. The closest fit to one threefold level has a split-off energy of 21 meV. That doesn't count as a value, since the fit misses one of the levels by 5.0 meV.", "Without the coupling, the conduction edge isn't a threefold level that lies clear of the other bands, so it gets no split-off energy.", "Spins at the valence edge: the band's two branches lie within 1 meV of each other. Near Γ they part by 2αk, with a linear coefficient α of 0.06 eV Å across [0 0 1] and next to nothing along it. The spins turn the opposite way to k as k goes round the point, in Dresselhaus's pattern. Their component along any one axis makes up at most 50% of their squared length, with each direction of k weighted by its splitting squared. Rashba's pattern makes up 0% of the spins' squared length, with the same weights.", "Spins at the conduction edge: the band's two branches lie 4.9 meV apart. The edge lies 0.004 Å⁻¹ from Γ, where time reversal makes them meet, and 1.3 meV lower than the band there. Near Γ they part by 2αk, with a linear coefficient α of 0.62 eV Å across [0 0 1] and next to nothing along it. The spins turn the opposite way to k as k goes round the point, in Dresselhaus's pattern. Their component along any one axis makes up at most 50% of their squared length, with each direction of k weighted by its splitting squared. Rashba's pattern makes up 0% of the spins' squared length, with the same weights.", "The remaining notes are on the crystal's structure and ground state.", "In r²SCAN+rVV10, a gap as narrow as this crystal's is often half the real one, or less."]}, "run_times": {"this_property": ["r²SCAN single point, 2 runs (8 atoms): 5 s (4×4×4 k-mesh) and 9 s (200 k-points) on 4 vCPUs (AMD EPYC).", "r²SCAN single point with band energies, 3 runs (8 atoms, 128 k-points): from 7 s (bands at 3 k-points) to 16 s (bands at 97 k-points) on 4 vCPUs (AMD EPYC), summing to 30 s.", "r²SCAN+SOC single point with band energies (8 atoms, 75 k-points, with a search for the band edges over many further k-points): 31 s on 16 vCPUs (AMD EPYC).", "Together these used 11 vCPU-minutes."]}}